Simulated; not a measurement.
{"material": "amorphous SiO₂/largely crystalline HfO₂ with an oxide layer of 75% Ga and 25% W", "family": "dipole layers between amorphous silica and largely crystalline hafnia", "design": {"dopant": "W", "codopant": "Ga", "share": 75}, "added_cations_1e14_per_cm2": {"Ga": 5.44, "W": 1.81}, "method": "Learned potentials made this structure. NEP89 quenched the two films, and PET-MAD relaxed them, and then, with every mass set to 25 u, melted the middle of the stack at 5000 K, held it at 3200 K for 4.5 ps, cooled it to 1400 K in 9 ps and then to 100 K, and relaxed it. r²SCAN at 500 eV (PAW, Γ point, dipole correction) then relaxed it for up to 12 steps, towards 0.12 eV/Å. Atoms tagged 0 stayed where the potentials put them, and those tagged 2 moved as one body. The undoped stacks' and crystalline oxides' values were calculated beforehand in the DFT code, with the same PAW files. A threshold shift is the vacuum step of a blank, which is the same stack with a layer of HfO₂, less this stack's.", "check_against_measurements": "This method missed its check: for six elements, differences between mean shifts were 0.32 V off, where 0.25 was allowed and predicting no change gives 0.44. That supports a large change's direction, and not its size. The other quantities are unchecked. No measured shift was compared for Ga. No measured shift was compared for W.", "limits": "There is no silicon channel, gate metal or fixed charge, and the layer was put at the interface by hand. The potentials have no explicit long-range electrostatics. PET-MAD's energies favour large dipoles more than r²SCAN's do, so it probably exaggerates differences between layers. The slab's free faces can set its gap. The melt's height is fixed by an assumed volume for each oxide, which the added thickness mostly repeats.", "note": "This is one small glass. Its step scatters from glass to glass by 0.6 to 1.2 V, depending on the layer, so only the mean of many is a prediction. A state's shares are as the DFT code divides it among the atoms, and another division would give other shares.", "zero_of_the_shifts": "The blank only adds HfO₂ to HfO₂, which should shift nothing, yet its vacuum step lies 0.26 ± 0.05 V from that of the stack with no layer, for an unknown cause. So the zero of these shifts is unsure by about that much, and those from the blank were mostly more negative than the measured ones.", "threshold_shift_of_all_cells_V": {"mean": 0.185, "standard_error": 0.071, "cells": 127, "mean_from_the_stack_with_no_layer": 0.453}, "r2SCAN": {"vacuum_step_hafnia_less_silica_eV": -1.672, "slab_gap_eV": 2.858, "highest_filled_state_shares": {"O": 0.94, "Si": 0.01, "Hf": 0.0, "Ga": 0.04, "W": 0.0}, "lowest_empty_state_shares": {"O": 0.39, "Si": 0.01, "Hf": 0.01, "Ga": 0.04, "W": 0.55}, "threshold_shift_V": -0.017, "largest_force_left_eV_per_angstrom": 0.55, "dopants": {"Ga": {"effective_coordination_number": 4.12, "oxygen_bond_angstrom": 1.876, "share_of_its_oxygens_on_Si": 0.33, "share_of_its_oxygens_on_Hf": 0.33}, "W": {"effective_coordination_number": 4.11, "oxygen_bond_angstrom": 1.797, "share_of_its_oxygens_on_Si": 0.33, "share_of_its_oxygens_on_Hf": 0.22}}, "Si_O_Si_bridges": 43, "oxygens_on_one_Si": 10, "O_O_bonds": 0}, "structure_from_the_learned_potentials": {"cell_angstrom": [10.5, 10.5, 29.0], "elements": "O O O O O O O O O Si O O Si Si O Si Si Si O O O O O O O Si O O O O O Si O O O O O O O O O O Si Si Si O Si O O O Si O O O Si Si O O Si Si Si O Si O Si Si O O Si O Si Si O Hf O O O O O O O Hf Hf O O O Hf Hf O Hf O O O Hf Hf O Hf O O O Hf O O O O O O Hf O O O O Hf O O Hf O Hf Hf O O O O Hf O Hf O O O O O Hf O Hf Hf O Hf Hf O Hf O Hf O O O O O O O Ga O W O Ga O O O Ga O W O Ga Ga Ga O O O", "tags": "10010001001010111010110111011000110111100011001000000010111011111011000022212112122111212112221111111212121121222111112212211211122222122122212211111111111111111111111", "positions_angstrom": [[1.944, 2.722, 10.257], [7.977, 2.748, 7.002], [0.426, 9.484, 7.585], [4.362, 10.096, 12.838], [2.584, 2.646, 5.875], [4.185, 0.449, 6.336], [9.515, 9.741, 5.398], [1.598, 5.804, 9.949], [2.039, 4.202, 7.901], [7.746, 1.691, 8.198], [2.06, 9.206, 11.885], [6.371, 1.012, 7.741], [2.106, 1.198, 9.65], [0.568, 9.525, 5.958], [4.078, 4.842, 13.637], [5.464, 5.715, 9.671], [1.416, 6.028, 11.509], [9.56, 9.828, 8.372], [6.608, 9.941, 10.323], [1.297, 8.131, 5.461], [8.696, 6.267, 10.162], [3.352, 0.521, 10.441], [8.597, 4.931, 5.761], [7.91, 3.049, 14.553], [7.361, 1.983, 9.772], [1.503, 3.021, 11.795], [0.085, 3.268, 6.373], [8.287, 8.174, 11.947], [6.082, 7.232, 9.577], [8.351, 9.051, 7.617], [9.152, 0.88, 8.202], [5.559, 10.349, 6.994], [2.796, 2.685, 12.727], [0.218, 7.132, 11.645], [2.138, 6.81, 7.636], [0.745, 0.428, 10.163], [9.627, 8.832, 9.734], [6.814, 1.235, 12.377], [1.048, 4.548, 12.094], [9.245, 4.48, 8.345], [2.243, 1.184, 8.027], [7.773, 6.522, 7.712], [9.306, 7.642, 10.819], [6.015, 7.31, 14.982], [9.147, 3.828, 6.836], [1.614, 5.299, 5.578], [3.809, 3.297, 13.799], [8.038, 7.598, 5.375], [1.598, 0.23, 5.625], [6.657, 4.666, 8.972], [1.607, 3.85, 6.383], [4.051, 5.562, 8.895], [10.165, 6.702, 6.741], [6.602, 9.758, 5.854], [7.325, 0.792, 10.9], [1.216, 6.734, 6.301], [10.335, 9.957, 12.822], [5.227, 7.097, 13.493], [5.608, 8.798, 9.692], [2.69, 1.112, 6.458], [4.346, 6.045, 12.593], [2.822, 6.524, 12.19], [10.399, 0.532, 11.578], [4.321, 8.642, 10.649], [3.5, 9.762, 11.508], [8.066, 5.465, 8.892], [5.14, 5.488, 11.277], [0.333, 1.98, 12.208], [8.619, 6.443, 6.339], [5.19, 9.317, 8.226], [2.451, 5.576, 8.649], [8.099, 9.102, 6.005], [5.478, 3.996, 21.808], [4.009, 7.497, 23.195], [2.713, 2.25, 23.57], [1.615, 5.774, 19.993], [5.155, 9.246, 23.62], [6.812, 5.649, 19.762], [10.187, 0.471, 18.496], [8.008, 3.998, 21.618], [7.264, 3.678, 17.612], [6.595, 5.746, 22.098], [1.344, 2.25, 22.095], [1.662, 2.184, 19.957], [9.404, 5.79, 19.79], [1.578, 7.415, 18.002], [1.346, 9.248, 22.093], [0.408, 5.71, 18.384], [10.406, 2.246, 23.622], [3.108, 0.524, 19.503], [9.5, 5.272, 15.779], [2.714, 9.251, 23.567], [2.712, 5.753, 23.569], [4.008, 0.497, 23.198], [8.195, 4.006, 19.51], [4.208, 2.236, 19.684], [3.159, 3.996, 19.457], [4.536, 0.47, 17.955], [9.547, 7.266, 17.637], [4.105, 5.786, 19.583], [5.655, 9.259, 18.319], [2.758, 7.498, 21.61], [1.671, 9.376, 19.728], [5.153, 5.746, 23.62], [0.979, 0.95, 14.854], [7.963, 5.75, 23.574], [6.829, 2.345, 19.907], [5.759, 2.163, 18.17], [0.228, 3.999, 21.808], [6.868, 9.188, 19.991], [0.229, 7.499, 21.807], [10.407, 9.248, 23.62], [9.259, 7.498, 23.2], [9.342, 2.319, 19.845], [9.691, 4.069, 18.087], [5.522, 5.897, 17.986], [6.887, 7.573, 17.953], [0.22, 9.004, 18.138], [4.007, 3.996, 23.198], [8.009, 0.498, 21.616], [9.364, 9.006, 19.638], [7.965, 2.25, 23.575], [8.01, 7.497, 21.616], [0.303, 2.382, 18.42], [1.69, 4.046, 18.047], [6.596, 2.249, 22.1], [4.202, 9.283, 19.8], [7.114, 0.407, 18.098], [4.388, 7.614, 17.938], [2.758, 0.499, 21.612], [5.48, 0.499, 21.808], [9.261, 0.497, 23.199], [0.23, 0.498, 21.804], [1.344, 5.75, 22.094], [3.011, 7.551, 19.465], [5.155, 2.247, 23.625], [6.596, 9.248, 22.098], [8.435, 0.421, 19.571], [5.482, 7.497, 21.807], [9.258, 3.998, 23.202], [7.964, 9.251, 23.573], [8.161, 7.395, 19.47], [2.756, 3.999, 21.614], [10.406, 5.749, 23.623], [8.209, 0.211, 14.421], [9.73, 2.186, 16.465], [5.352, 8.713, 15.492], [2.378, 8.467, 14.665], [2.014, 1.185, 17.55], [1.13, 8.66, 13.392], [8.881, 0.516, 11.117], [6.828, 1.702, 14.26], [3.039, 3.045, 15.271], [8.672, 3.763, 16.313], [10.08, 9.538, 16.358], [7.63, 7.663, 14.79], [5.811, 6.052, 15.966], [9.645, 0.583, 15.604], [4.675, 3.953, 17.928], [2.388, 1.411, 15.787], [10.102, 7.89, 14.281], [3.978, 9.19, 14.37], [9.215, 7.044, 15.685], [8.718, 8.919, 13.537], [3.672, 0.354, 15.374], [6.211, 1.519, 15.909], [5.205, 2.531, 13.794]]}, "structure_after_r2SCAN": {"cell_angstrom": [10.5, 10.5, 29.0], "elements": "O O O O O O O O O Si O O Si Si O Si Si Si O O O O O O O Si O O O O O Si O O O O O O O O O O Si Si Si O Si O O O Si O O O Si Si O O Si Si Si O Si O Si Si O O Si O Si Si O Hf O O O O O O O Hf Hf O O O Hf Hf O Hf O O O Hf Hf O Hf O O O Hf O O O O O O Hf O O O O Hf O O Hf O Hf Hf O O O O Hf O Hf O O O O O Hf O Hf Hf O Hf Hf O Hf O Hf O O O O O O O Ga O W O Ga O O O Ga O W O Ga Ga Ga O O O", "tags": "10010001001010111010110111011000110111100011001000000010111011111011000022212112122111212112221111111212121121222111112212211211122222122122212211111111111111111111111", "positions_angstrom": [[1.938, 2.766, 10.242], [7.977, 2.748, 7.002], [0.426, 9.484, 7.585], [4.367, 10.073, 12.792], [2.584, 2.646, 5.875], [4.185, 0.449, 6.336], [9.515, 9.741, 5.398], [1.492, 5.784, 9.88], [2.039, 4.202, 7.901], [7.746, 1.691, 8.198], [2.028, 9.302, 11.859], [6.371, 1.012, 7.741], [2.109, 1.24, 9.643], [0.568, 9.525, 5.958], [3.922, 4.942, 13.602], [5.464, 5.694, 9.67], [1.374, 6.057, 11.435], [9.56, 9.828, 8.372], [6.654, 9.869, 10.242], [1.297, 8.131, 5.461], [8.703, 6.264, 10.158], [3.367, 0.574, 10.419], [8.597, 4.931, 5.761], [7.805, 3.082, 14.326], [7.359, 1.983, 9.762], [1.438, 3.082, 11.759], [0.085, 3.268, 6.373], [8.252, 8.214, 11.865], [6.069, 7.209, 9.578], [8.351, 9.051, 7.617], [9.152, 0.88, 8.202], [5.559, 10.349, 6.994], [2.706, 2.738, 12.72], [0.21, 7.192, 11.615], [2.138, 6.81, 7.636], [0.745, 0.472, 10.147], [9.652, 8.838, 9.715], [6.696, 1.098, 12.246], [0.995, 4.61, 12.069], [9.245, 4.48, 8.345], [2.243, 1.184, 8.027], [7.773, 6.522, 7.712], [9.292, 7.66, 10.779], [5.918, 7.328, 14.867], [9.147, 3.828, 6.836], [1.614, 5.299, 5.578], [3.811, 3.366, 13.693], [8.038, 7.598, 5.375], [1.598, 0.23, 5.625], [6.657, 4.666, 8.972], [1.607, 3.85, 6.383], [4.051, 5.562, 8.895], [10.165, 6.702, 6.741], [6.602, 9.758, 5.854], [7.32, 0.729, 10.812], [1.216, 6.734, 6.301], [10.338, 10.072, 12.85], [5.113, 7.195, 13.379], [5.593, 8.768, 9.672], [2.69, 1.112, 6.458], [4.277, 6.08, 12.51], [2.814, 6.561, 11.986], [10.385, 0.589, 11.544], [4.289, 8.661, 10.605], [3.486, 9.797, 11.457], [8.066, 5.465, 8.892], [5.147, 5.458, 11.273], [0.221, 2.082, 12.112], [8.619, 6.443, 6.339], [5.19, 9.317, 8.226], [2.451, 5.576, 8.649], [8.099, 9.102, 6.005], [5.174, 4.008, 21.458], [3.705, 7.509, 22.845], [2.409, 2.262, 23.22], [1.313, 5.749, 19.62], [4.851, 9.258, 23.271], [6.538, 5.658, 19.449], [9.773, 0.474, 18.064], [7.704, 4.01, 21.268], [7.025, 3.659, 17.289], [6.291, 5.758, 21.748], [1.04, 2.262, 21.745], [1.381, 2.215, 19.647], [9.118, 5.846, 19.364], [1.318, 7.414, 17.664], [1.042, 9.26, 21.743], [0.124, 5.716, 17.964], [10.103, 2.258, 23.272], [2.847, 0.549, 19.177], [9.451, 5.286, 15.714], [2.41, 9.263, 23.218], [2.408, 5.765, 23.219], [3.705, 0.508, 22.848], [7.923, 4.003, 19.197], [3.927, 2.251, 19.354], [2.847, 4.015, 19.119], [4.227, 0.534, 17.557], [9.296, 7.444, 17.266], [3.818, 5.796, 19.306], [5.361, 9.265, 17.882], [2.455, 7.51, 21.26], [1.382, 9.404, 19.383], [4.85, 5.758, 23.27], [0.956, 1.464, 14.608], [7.659, 5.761, 23.224], [6.538, 2.354, 19.569], [5.474, 2.192, 17.847], [-0.076, 4.011, 21.458], [6.566, 9.224, 19.625], [-0.074, 7.511, 21.458], [10.103, 9.26, 23.271], [8.956, 7.51, 22.85], [9.049, 2.288, 19.554], [9.437, 4.029, 17.848], [5.26, 5.889, 17.74], [6.621, 7.587, 17.64], [0.021, 9.074, 17.781], [3.704, 4.008, 22.848], [7.705, 0.51, 21.266], [9.104, 9.051, 19.312], [7.661, 2.262, 23.225], [7.706, 7.509, 21.266], [0.01, 2.344, 18.133], [1.426, 4.037, 17.664], [6.292, 2.26, 21.75], [3.917, 9.3, 19.381], [6.791, 0.42, 17.739], [4.104, 7.564, 17.601], [2.454, 0.511, 21.262], [5.177, 0.51, 21.458], [8.957, 0.509, 22.849], [-0.074, 0.51, 21.454], [1.04, 5.762, 21.744], [2.731, 7.544, 19.115], [4.851, 2.259, 23.275], [6.293, 9.26, 21.748], [8.103, 0.413, 19.222], [5.179, 7.509, 21.457], [8.955, 4.01, 22.852], [7.66, 9.263, 23.223], [7.905, 7.466, 19.14], [2.452, 4.011, 21.264], [10.102, 5.76, 23.273], [8.136, 0.225, 14.288], [9.536, 2.22, 16.177], [5.24, 8.709, 15.449], [2.366, 8.073, 14.394], [1.742, 1.187, 17.358], [1.054, 8.633, 13.306], [8.868, 0.484, 11.09], [6.707, 1.739, 14.031], [3.325, 2.939, 15.224], [8.492, 3.759, 16.058], [10.571, 9.778, 15.947], [7.499, 7.694, 14.611], [5.711, 5.996, 15.73], [9.717, 0.678, 15.233], [4.41, 3.987, 17.643], [2.344, 1.441, 15.65], [9.974, 7.924, 14.146], [3.872, 9.015, 14.198], [9.049, 7.005, 15.418], [8.627, 9.016, 13.426], [3.269, 0.09, 15.141], [5.922, 1.5, 15.577], [5.254, 2.741, 13.405]]}, "run_times": ["melt and quench of 2 cells with the learned potential PET-MAD, 64 runs (167 atoms): 2,090 to 6,713 s each on 4 vCPUs (AMD EPYC, Intel Xeon).", "r²SCAN relaxation, 127 runs (167 atoms): 114 to 1,337 s each on 16 vCPUs (AMD EPYC, Intel Xeon).", "HSE06 single point, 4 runs (167 atoms): 432 to 1,443 s each on 16 vCPUs (AMD EPYC, Intel Xeon)."]}